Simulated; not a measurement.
{"formula": "Tl3Ce2YS6", "space_group": "C2/m", "property": "orbital make-up of the electronic states", "method": {"name": "r²SCAN+rVV10, with Löwdin's projections of the states", "program": "our DFT code", "known_error": "In our tests on 61 crystals, our DFT code and VASP agreed within 0.05 eV on a centre and 1 point on a share nine times in ten, but another choice of orbitals often changes a share by 10 to 60% of itself, and typically moves a centre by 0.1 eV, or by 0.3 for an early metal's d and 0.7 for a metal's p."}, "notes": ["Our DFT code projects the states on free atoms' orbitals, made orthogonal by Löwdin's method, and our own script averages over energy, so counts and shares are approximate.", "A shell's centre is the mean energy of the middle 80% of its filled states, over all its element's atoms, and its marks are the means around their 10% and 90% points. Its count includes its share of the bonds, so a formally empty shell has one too.", "Energies are from the valence-band top, and states are counted down to −12 eV, or −17 for Tl 6s, Tl 6p, Ce 5d, Y 4d and S 3p. A shell may have gaps between its marks, so its centre is a mean and needn't be a level. Weight in a distant band can pull a mark far out, and the centre too.", "The shares of the highest filled and the lowest empty state are means over any states that are degenerate with them. Those within 0.3 eV can differ, since a flatter band nearby can outweigh that state.", "The rest of the states lies in shells that aren't named, such as most elements' outer s, or in no orbital, as between the atoms. Most metals' empty p shells aren't projected on, so their neighbours' counts and shares take in part of that weight.", "The d shells of Ce and Y are wide enough to take in part of the neighbours' states, so their weight in the filled states can be too high.", "These states are calculated without spin–orbit coupling, which would split Ce 4f and Tl 6p.", "The remaining notes are on the crystal's structure and ground state.", "r²SCAN leaves the 4f electron of trivalent Ce at the Fermi level, which can make an insulator a metal. A partly filled 4f shell has several states in r²SCAN, and a calculation can end in one that is up to 0.1 eV per atom above the lowest.", "Beside the open 4f shell of trivalent Ce, Eu or Yb, the gap in r²SCAN+rVV10 usually opens at the 4f levels, and was 4 to 8 times too narrow in our tests on five oxides.", "r²SCAN+rVV10 can choose the wrong magnetic order, or give one to a crystal that really has none."], "caution": "The crystal's structure or ground state is in some doubt; see the notes after the results.", "values": {"filled_shells": {"Tl 6s": {"electrons_per_atom": 1.9, "centre_eV": -5.35, "lower_mark_eV": -6.8, "upper_mark_eV": -2.1}, "Tl 6p": {"electrons_per_atom": 0.9, "centre_eV": null, "lower_mark_eV": null, "upper_mark_eV": -2.9}, "Ce 5d": {"electrons_per_atom": 1.7, "centre_eV": null, "lower_mark_eV": null, "upper_mark_eV": -2.5}, "Ce 4f": {"electrons_per_atom": 1.2, "centre_eV": -0.34, "lower_mark_eV": -2.6, "upper_mark_eV": 0.0}, "Y 4d": {"electrons_per_atom": 1.7, "centre_eV": null, "lower_mark_eV": null, "upper_mark_eV": -2.4}, "S 3p": {"electrons_per_atom": 4.7, "centre_eV": -3.26, "lower_mark_eV": -4.7, "upper_mark_eV": -2.2}}, "shares_within_0.3_eV_of_the_valence_band_top_percent": {"Ce 4f": 98}, "shares_within_0.3_eV_of_the_conduction_band_bottom_percent": {"Ce 4f": 80, "Ce 5d": 6, "Tl 6p": 5, "Y 4d": 4, "S 3p": 2, "the rest": 2}, "shares_of_the_highest_filled_state_percent": {"Ce 4f": 100}, "shares_of_the_lowest_empty_state_percent": {"Ce 4f": 65, "Tl 6p": 12, "Ce 5d": 12, "Y 4d": 3, "S 3p": 2, "the rest": 5}, "other_spins_edge_below_the_valence_band_top_eV": 1.02, "other_spins_edge_above_the_conduction_band_bottom_eV": 0.28, "top_and_bottom_have_opposite_spins": false}, "structure": {"cell": {"a": 7.155, "b": 12.384, "c": 7.778, "beta": 107.83}, "sites": [["Tl", "2a", 0, 0, 0], ["Tl", "4g", 0, 0.3323, 0], ["Ce", "4h", 0, 0.1666, 0.5], ["Y", "2d", 0, 0.5, 0.5], ["S", "4i", 0.2455, 0, 0.7063], ["S", "8j", 0.2294, 0.3384, 0.7033]], "relaxed_in": "r²SCAN+rVV10", "starting_structure": "a calculated one from the Alexandria database"}, "ground_state": {"method": "r²SCAN+rVV10", "program": "our DFT code", "energy_above_hull_meV_per_atom": 3, "magnetic_order": "ferromagnetic", "kind_of_order_is_decided_in_this_method": false}, "notes_on_the_results": {"notes": ["Part of Tl 6p lies far down, among the s bands, which pull its lower mark down to −13.0 eV, and can pull its centre too, which comes out at −5.31 eV, so neither is given as a value.", "Part of Ce 5d lies far down, among the s bands, which pull its lower mark down to −12.9 eV, and can pull its centre too, which comes out at −4.64 eV, so neither is given as a value.", "Part of Y 4d lies far down, among the s bands, which pull its lower mark down to −12.5 eV, and can pull its centre too, which comes out at −4.43 eV, so neither is given as a value.", "The remaining notes are on the crystal's structure and ground state.", "The magnetic order is undecided, since the lowest states are too close to rank with confidence.", "The magnetic order is in doubt, since the runs that ranked the orders may have filled the orbitals differently."]}, "run_times": {"this_property": ["Our DFT code, r²SCAN+rVV10 single point with density of states (12 atoms, 100 k-points, 800-point k-mesh for the density of states, spin-polarised): 1.7 min on 16 vCPUs (Intel Xeon)."]}}